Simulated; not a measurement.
{"formula": "Y3WB7", "space_group": "Cmcm", "property": "core-level shift in X-ray photoemission", "of": {"line": "Y 3d", "reference": "yttrium, in space group 194"}, "method": {"name": "r²SCAN without spin–orbit coupling, with a core electron lifted to the Fermi level on one atom in a supercell of 66 atoms, and the valence electrons relaxed (ΔSCF). Our own script subtracts the reference crystal's result", "program": "VASP 6.6.1", "known_error": "In our tests on 43 lines of metals it missed the measured shifts by 0.3 eV on average, and Pd's and Pt's in intermetallics were about 0.6 too high."}, "notes": ["The sites of Y are numbered as the structure lists them, and a value without a site is the mean over its atoms.", "A positive shift is a higher binding energy than the reference's. The initial-state part is from the level's depth in the ground state, and the screening part is positive where the hole is screened less well than in the reference. Satellites, vibrations and surfaces are left out.", "The level's depth is from the crystal's own cell, and the screening part from two runs of the supercell with the same settings, with the hole and without. There the hole's atom is a species of its own, and the others may have softer PAW files.", "The reference was calculated at its measured structure."], "values": {"binding_energy_from_the_fermi_level_eV": 154.82, "binding_energy_shift_eV": -0.98, "initial_state_part_eV": -1.6, "screening_part_eV": 0.62, "binding_energy_from_the_fermi_level_by_site_eV": {"Y1": 154.81, "Y2": 154.83}, "binding_energy_shift_by_site_eV": {"Y1": -0.99, "Y2": -0.97}, "initial_state_part_by_site_eV": {"Y1": -1.57, "Y2": -1.61}, "screening_part_by_site_eV": {"Y1": 0.57, "Y2": 0.64}, "counted_from": "the Fermi level", "reference_counted_from": "the Fermi level"}, "structure": {"cell": {"a": 3.468, "b": 15.999, "c": 9.483}, "sites": [["Y", "4c", 0, 0.2436, 0.25], ["Y", "8f", 0, 0.1066, 0.5602], ["W", "4c", 0, 0.0536, 0.25], ["B", "4c", 0, 0.4563, 0.25], ["B", "8f", 0, 0.2724, 0.5337], ["B", "8f", 0, 0.3655, 0.6473], ["B", "8f", 0, 0.4802, 0.5924]], "relaxed_in": "r²SCAN", "starting_structure": "a measured one from the Crystallography Open Database"}, "ground_state": {"method": "r²SCAN", "program": "our DFT code", "energy_above_hull_meV_per_atom": 0, "magnetic_order": "none"}, "run_times": {"this_property": ["VASP, r²SCAN ground state with its core levels, 2 runs: 54 s (2 atoms, 3,888 k-points) and 9.2 min (22 atoms, 432 k-points) on 16 vCPUs.", "VASP, r²SCAN ΔSCF core-level binding energy from a ground state and a core-hole run, 3 runs: from 9.4 min (36 atoms, 3×3×3 k-mesh) to 13 min (66 atoms, 36 k-points) on 16 vCPUs, summing to 34 min.", "Together these used 12 vCPU-hours.", "Its runs, timed or not, include those on its reference."]}}